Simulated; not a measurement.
{"material": "amorphous SiO₂/largely crystalline HfO₂ with an oxide layer of 50% Ca and 50% Dy", "family": "dipole layers between amorphous silica and largely crystalline hafnia", "design": {"dopant": "Ca", "codopant": "Dy", "share": 50}, "added_cations_1e14_per_cm2": {"Ca": 3.63, "Dy": 3.63}, "method": "Learned potentials made this structure. NEP89 quenched the two films, and PET-MAD relaxed them, and then, with every mass set to 25 u, melted the middle of the stack at 5000 K, held it at 3200 K for 4.5 ps, cooled it to 1400 K in 9 ps and then to 100 K, and relaxed it. r²SCAN in our DFT code at 500 eV (PAW, Γ point, dipole correction) then relaxed it for up to 12 steps, towards 0.12 eV/Å. Atoms tagged 0 stayed where the potentials put them, and those tagged 2 moved as one body. The undoped stacks' and crystalline oxides' values were calculated beforehand in our DFT code, with the same PAW files. A threshold shift is the vacuum step of a blank, which is the same stack with a layer of HfO₂, less this stack's. The learned potential is poor for open 4f shells, so it melted Y in place of Dy, and only the DFT relaxation tells the two apart. There Dy is trivalent, with its 4f electrons held in the core, so their levels are left out of the gap.", "check_against_measurements": "This method missed its check: for six elements, differences between mean shifts were 0.32 V off, where 0.25 was allowed and predicting no change gives 0.44. That supports a large change's direction, and not its size. The other quantities are unchecked. No measured shift was compared for Ca. Measured with Dy alone, in other stacks: about −0.25 V from a 1 nm cap, of which an unknown share reached the interface (Van Elshocht et al., Journal of Vacuum Science and Technology B 27, 209, 2009).", "limits": "There is no silicon channel, gate metal or fixed charge, and the layer was put at the interface by hand. The potentials have no explicit long-range electrostatics. PET-MAD's energies favour large dipoles more than r²SCAN's do, so it probably exaggerates differences between layers. The slab's free faces can set its gap. The melt's height is fixed by an assumed volume for each oxide, which the added thickness mostly repeats.", "note": "This is one small glass. Its step scatters from glass to glass by 0.6 to 1.2 V, depending on the layer, so only the mean of many is a prediction. A state's shares are as our DFT code divides it among the atoms, and another division would give other shares.", "caution": "Some of these results are doubtful; see the notes after them.", "zero_of_the_shifts": "The blank only adds HfO₂ to HfO₂, which should shift nothing, yet its vacuum step lies 0.26 ± 0.05 V from that of the stack with no layer, for an unknown cause. So the zero of these shifts is unsure by about that much, and those from the blank were mostly more negative than the measured ones.", "threshold_shift_of_all_cells_V": {"mean": -0.68, "standard_error": 0.082, "cells": 128, "mean_from_the_stack_with_no_layer": -0.415}, "r2SCAN": {"vacuum_step_hafnia_less_silica_eV": -1.11, "slab_gap_eV": 4.098, "highest_filled_state_shares": {"O": 0.95, "Si": 0.04, "Hf": 0.0, "Ca": 0.01, "Dy": 0.01}, "lowest_empty_state_shares": {"O": 0.39, "Si": 0.0, "Hf": 0.6, "Ca": 0.0, "Dy": 0.0}, "threshold_shift_V": -0.229, "largest_force_left_eV_per_angstrom": 0.074, "dopants": {"Ca": {"effective_coordination_number": 4.31, "oxygen_bond_angstrom": 2.345, "share_of_its_oxygens_on_Si": 0.72, "share_of_its_oxygens_on_Hf": 0.33}, "Dy": {"effective_coordination_number": 5.07, "oxygen_bond_angstrom": 2.268, "share_of_its_oxygens_on_Si": 0.74, "share_of_its_oxygens_on_Hf": 0.37}}, "Si_O_Si_bridges": 39, "oxygens_on_one_Si": 18, "O_O_bonds": 0}, "structure_from_the_learned_potentials": {"cell_angstrom": [10.5, 10.5, 29.0], "elements": "O Si O O O O Si O O O Si O O O Si O O Si O Si O Si O O O Si O Si Si O Si Si O O O O Si O O O O O Si O O O O O Si Si Si Si O O O O O O O O Si O O Si Si Si O O Si O Si O Hf O O O Hf Hf Hf O O O Hf Hf O O O Hf Hf O O Hf O O O O Hf O O Hf Hf Hf O O O O O O Hf O Hf O O O O O Hf O Hf Hf O Hf O Hf O O O O O O Hf O Hf O O O O O Hf Hf O O O O O O O O Ca O Ca O Dy Dy Ca O O O Ca O Dy Dy", "tags": "101011110110010110111010100010111101110000100001001010100100000101101100222222211122122112121111122112221122211121212121212121212211221212111211111111111111111111", "positions_angstrom": [[7.398, 3.887, 15.194], [9.276, 6.598, 8.776], [0.384, 0.385, 10.294], [2.996, 5.014, 5.059], [6.421, 2.71, 10.732], [5.13, 9.087, 13.814], [9.299, 8.228, 13.258], [7.604, 0.995, 15.509], [1.563, 6.036, 6.79], [8.799, 6.264, 10.288], [9.746, 0.317, 11.526], [9.256, 2.443, 7.344], [2.486, 1.594, 8.784], [0.755, 9.863, 16.065], [8.118, 1.306, 7.233], [8.226, 0.856, 11.102], [4.628, 4.138, 12.069], [5.619, 5.34, 8.33], [2.975, 0.574, 11.046], [1.77, 1.267, 10.155], [0.247, 7.547, 13.486], [3.418, 9.474, 7.313], [9.422, 7.467, 18.069], [8.483, 7.932, 8.258], [4.792, 4.436, 14.658], [4.455, 5.193, 5.762], [5.246, 6.572, 5.4], [1.819, 4.564, 6.126], [5.902, 4.127, 15.834], [4.248, 5.209, 7.42], [2.001, 0.324, 16.452], [0.502, 3.794, 10.262], [9.514, 9.311, 12.038], [1.187, 5.177, 10.696], [0.328, 7.123, 8.722], [3.132, 7.214, 13.369], [4.151, 10.067, 10.414], [1.539, 2.642, 10.97], [0.644, 3.569, 8.631], [4.739, 2.2, 7.476], [10.146, 8.079, 6.348], [4.772, 8.794, 6.737], [3.755, 8.682, 13.024], [6.522, 4.073, 7.811], [7.016, 1.912, 6.199], [3.622, 9.763, 8.916], [6.17, 6.789, 7.858], [5.634, 0.244, 10.41], [5.922, 2.996, 6.72], [5.887, 7.631, 6.484], [6.911, 1.245, 10.196], [8.675, 8.676, 6.832], [9.71, 5.102, 12.699], [8.685, 10.321, 6.881], [9.521, 3.402, 10.669], [0.257, 4.085, 6.023], [2.465, 3.141, 6.648], [8.143, 7.168, 12.669], [2.119, 8.528, 7.166], [7.323, 1.287, 8.647], [10.026, 3.853, 7.477], [3.101, 0.407, 6.58], [5.366, 3.873, 5.46], [5.934, 4.203, 11.128], [0.922, 7.451, 7.229], [8.55, 5.821, 11.835], [7.211, 4.838, 11.924], [9.201, 5.213, 7.877], [4.058, 3.588, 13.489], [5.499, 5.183, 9.915], [3.167, 1.871, 7.328], [7.318, 8.254, 5.994], [9.692, 2.438, 22.411], [8.337, 9.442, 23.872], [3.086, 5.938, 23.882], [8.336, 5.938, 23.873], [9.705, 5.937, 22.405], [7.035, 4.186, 23.511], [9.704, 9.44, 22.403], [1.719, 6.135, 19.478], [4.172, 2.488, 20.295], [6.99, 5.722, 19.658], [1.79, 7.688, 23.512], [7.042, 7.689, 23.503], [6.491, 8.015, 18.839], [8.278, 0.702, 21.921], [5.887, 2.44, 23.94], [0.224, 5.935, 18.156], [8.269, 7.559, 19.727], [3.028, 4.181, 21.93], [1.635, 0.982, 17.936], [1.782, 0.69, 23.519], [9.469, 5.926, 20.282], [4.252, 9.442, 20.241], [7.289, 3.373, 18.01], [9.192, 1.179, 18.016], [8.307, 2.542, 16.45], [0.634, 2.438, 23.941], [5.557, 4.186, 22.127], [5.533, 2.368, 18.681], [0.303, 2.454, 18.53], [4.452, 5.939, 22.409], [0.309, 4.186, 22.128], [5.897, 5.944, 23.931], [10.276, 2.86, 16.218], [8.578, 8.688, 14.614], [3.041, 7.691, 21.927], [5.556, 0.692, 22.127], [4.44, 2.44, 22.418], [1.746, 3.928, 18.031], [2.766, 0.652, 19.8], [4.17, 5.99, 20.288], [5.898, 9.437, 23.933], [5.416, 2.662, 16.468], [5.567, 7.69, 22.115], [9.664, 4.236, 18.353], [7.035, 0.691, 23.51], [4.204, 0.821, 18.387], [4.452, 9.44, 22.411], [2.835, 7.829, 19.878], [3.078, 2.441, 23.9], [5.152, 9.464, 18.11], [8.279, 4.18, 21.923], [8.175, 4.113, 19.792], [0.645, 5.942, 23.936], [1.71, 9.419, 19.752], [3.086, 9.442, 23.883], [1.667, 2.422, 20.054], [0.308, 0.693, 22.128], [3.027, 0.702, 21.932], [5.382, 6.148, 18.539], [4.249, 1.984, 13.603], [1.784, 4.186, 23.518], [8.329, 2.44, 23.89], [3.983, 7.671, 18.175], [0.319, 7.689, 22.118], [6.914, 2.473, 20.233], [8.292, 7.691, 21.918], [8.167, 0.81, 19.798], [2.924, 4.174, 19.767], [2.134, 1.621, 15.431], [0.644, 9.436, 23.934], [6.614, 0.411, 18.639], [9.523, 2.413, 20.242], [2.606, 9.744, 13.505], [10.304, 1.238, 12.738], [2.435, 3.946, 13.646], [5.914, 5.585, 16.626], [1.713, 8.068, 15.174], [8.948, 9.451, 20.177], [8.958, 9.733, 16.525], [3.439, 10.007, 16.382], [2.041, 1.269, 13.247], [1.637, 3.847, 15.867], [8.765, 2.995, 12.643], [4.079, 8.798, 11.399], [1.027, 5.983, 16.323], [6.108, 9.276, 16.398], [6.544, 7.647, 14.84], [4.498, 4.235, 18.49], [5.348, 0.468, 15.166], [1.401, 5.878, 12.617]]}, "structure_after_r2SCAN": {"cell_angstrom": [10.5, 10.5, 29.0], "elements": "O Si O O O O Si O O O Si O O O Si O O Si O Si O Si O O O Si O Si Si O Si Si O O O O Si O O O O O Si O O O O O Si Si Si Si O O O O O O O O Si O O Si Si Si O O Si O Si O Hf O O O Hf Hf Hf O O O Hf Hf O O O Hf Hf O O Hf O O O O Hf O O Hf Hf Hf O O O O O O Hf O Hf O O O O O Hf O Hf Hf O Hf O Hf O O O O O O Hf O Hf O O O O O Hf Hf O O O O O O O O Ca O Ca O Dy Dy Ca O O O Ca O Dy Dy", "tags": "101011110110010110111010100010111101110000100001001010100100000101101100222222211122122112121111122112221122211121212121212121212211221212111211111111111111111111", "positions_angstrom": [[7.295, 4.129, 15.052], [9.276, 6.598, 8.776], [0.332, 0.472, 10.251], [2.996, 5.014, 5.059], [6.373, 2.782, 10.696], [5.131, 9.259, 13.763], [9.28, 8.34, 13.189], [7.601, 1.277, 15.318], [1.563, 6.036, 6.79], [8.804, 6.301, 10.289], [9.703, 0.404, 11.489], [9.256, 2.443, 7.344], [2.486, 1.594, 8.784], [0.766, 10.079, 15.959], [8.118, 1.306, 7.233], [8.179, 0.964, 11.121], [4.646, 4.292, 12.063], [5.619, 5.34, 8.33], [2.939, 0.601, 11.028], [1.742, 1.305, 10.139], [0.24, 7.692, 13.419], [3.418, 9.474, 7.313], [9.375, 7.714, 17.924], [8.483, 7.932, 8.258], [4.622, 4.608, 14.654], [4.455, 5.193, 5.762], [5.246, 6.572, 5.4], [1.819, 4.564, 6.126], [5.827, 4.354, 15.746], [4.248, 5.209, 7.42], [1.991, 0.562, 16.346], [0.515, 3.842, 10.261], [9.462, 9.384, 11.938], [1.2, 5.231, 10.656], [0.328, 7.123, 8.722], [3.133, 7.351, 13.371], [4.133, 10.118, 10.403], [1.551, 2.683, 10.966], [0.644, 3.569, 8.631], [4.739, 2.2, 7.476], [10.146, 8.079, 6.348], [4.772, 8.794, 6.737], [3.758, 8.809, 13.002], [6.522, 4.073, 7.811], [7.016, 1.912, 6.199], [3.622, 9.763, 8.916], [6.17, 6.789, 7.858], [5.599, 0.327, 10.404], [5.922, 2.996, 6.72], [5.887, 7.631, 6.484], [6.879, 1.318, 10.189], [8.675, 8.676, 6.832], [9.743, 5.193, 12.704], [8.685, 10.321, 6.881], [9.54, 3.464, 10.697], [0.257, 4.085, 6.023], [2.465, 3.141, 6.648], [8.144, 7.238, 12.65], [2.119, 8.528, 7.166], [7.323, 1.287, 8.647], [10.026, 3.853, 7.477], [3.101, 0.407, 6.58], [5.366, 3.873, 5.46], [5.951, 4.282, 11.129], [0.922, 7.451, 7.229], [8.565, 5.882, 11.841], [7.245, 4.878, 11.92], [9.201, 5.213, 7.877], [3.991, 3.747, 13.437], [5.525, 5.251, 9.913], [3.167, 1.871, 7.328], [7.318, 8.254, 5.994], [9.636, 2.703, 22.268], [8.282, 9.707, 23.728], [3.031, 6.203, 23.738], [8.281, 6.202, 23.73], [9.649, 6.202, 22.261], [6.98, 4.45, 23.367], [9.649, 9.704, 22.26], [1.673, 6.398, 19.332], [4.126, 2.754, 20.159], [6.947, 5.982, 19.528], [1.734, 7.952, 23.368], [6.986, 7.953, 23.36], [6.446, 8.265, 18.715], [8.223, 0.967, 21.778], [5.832, 2.705, 23.796], [0.171, 6.181, 18.023], [8.227, 7.82, 19.582], [2.973, 4.445, 21.787], [1.601, 1.237, 17.812], [1.727, 0.955, 23.375], [9.426, 6.181, 20.129], [4.206, 9.692, 20.104], [7.248, 3.652, 17.873], [9.152, 1.467, 17.856], [8.267, 2.814, 16.316], [0.579, 2.703, 23.798], [5.502, 4.45, 21.983], [5.492, 2.619, 18.563], [0.277, 2.71, 18.422], [4.397, 6.203, 22.266], [0.253, 4.45, 21.985], [5.841, 6.208, 23.788], [10.204, 3.164, 15.992], [8.569, 8.866, 14.524], [2.986, 7.955, 21.784], [5.501, 0.957, 21.984], [4.385, 2.704, 22.275], [1.702, 4.169, 17.903], [2.728, 0.906, 19.668], [4.123, 6.252, 20.143], [5.842, 9.701, 23.79], [5.392, 2.873, 16.38], [5.512, 7.954, 21.972], [9.63, 4.474, 18.206], [6.98, 0.956, 23.367], [4.174, 1.074, 18.279], [4.396, 9.705, 22.268], [2.793, 8.086, 19.734], [3.023, 2.706, 23.756], [5.119, 9.719, 17.978], [8.224, 4.444, 21.779], [8.135, 4.379, 19.649], [0.59, 6.206, 23.792], [1.675, 9.676, 19.584], [3.03, 9.706, 23.74], [1.621, 2.677, 19.94], [0.253, 0.957, 21.984], [2.972, 0.967, 21.789], [5.338, 6.408, 18.421], [4.205, 2.148, 13.538], [1.728, 4.45, 23.374], [8.273, 2.705, 23.747], [3.945, 7.926, 18.031], [0.264, 7.954, 21.975], [6.88, 2.733, 20.093], [8.236, 7.955, 21.774], [8.135, 1.071, 19.653], [2.882, 4.432, 19.627], [2.086, 1.853, 15.328], [0.589, 9.7, 23.791], [6.589, 0.666, 18.5], [9.484, 2.672, 20.104], [2.616, 9.886, 13.46], [10.281, 1.295, 12.71], [2.368, 4.091, 13.518], [5.862, 5.831, 16.505], [1.7, 8.247, 15.113], [8.906, 9.714, 20.03], [8.964, 10.022, 16.369], [3.443, 10.274, 16.284], [2.006, 1.396, 13.181], [1.595, 4.089, 15.734], [8.787, 3.071, 12.696], [4.092, 8.846, 11.38], [0.993, 6.216, 16.205], [6.12, 9.527, 16.293], [6.542, 7.84, 14.811], [4.453, 4.49, 18.359], [5.349, 0.674, 15.038], [1.405, 6.019, 12.56]]}, "notes_on_the_results": {"known_limit": "Where our DFT code holds a lanthanide's 4f shell in the core, it uses pslibrary's PAW files with an added f projector. That projector was set by agreement with VASP, so a repeat in VASP isn't wholly independent. "}, "run_times": ["melt and quench of 2 cells with the learned potential PET-MAD, 64 runs (162 atoms): 2,986 to 5,353 s each on 4 vCPUs (AMD EPYC, Intel Xeon).", "r²SCAN relaxation in our DFT code, 128 runs (162 atoms): 137 to 1,012 s each on 16 vCPUs (AMD EPYC, Intel Xeon).", "HSE06 single point in our DFT code, 4 runs (162 atoms): 480 to 729 s each on 16 vCPUs (AMD EPYC)."]}